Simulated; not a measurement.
{"formula": "LaAg(IO3)4", "space_group": "Cc", "property": "electric field gradients and quadrupole couplings", "method": {"name": "r²SCAN+rVV10", "program": "dft", "known_error": "In our tests on 74 crystals, 83 quadrupole couplings of various elements lay typically 10% from the measured ones, and within 25% four times in five, though small ones can be far off."}, "notes": ["The gradients are for atoms at rest. Vzz is the tensor's principal value of largest size. A coupling is the size of eQVzz/h, for the isotope's tabulated quadrupole moment Q (Stone, IAEA, INDC(NDS)-0833, 2021). A site's number counts its element's sites in the structure's order.", "Spin–orbit coupling is left out, which can move the gradients at and beside I. In our tests it moved some heavy elements' by next to nothing, and Bi's in Bi₂Se₃ by over half.", "The remaining notes are on the crystal's structure and ground state.", "r²SCAN+rVV10 puts Cu's and Ag's filled d levels too high, so such a compound's gap is typically 0.8 to 1.5 eV too narrow, and can close.", "With spin–orbit coupling a gap in r²SCAN+rVV10 is usually too narrow, so it needn't be nearer the real one than the gap without."], "caution": "Some of these results are doubtful; see the notes after them.", "structure": {"cell": {"a": 31.651, "b": 5.591, "c": 12.917, "beta": 90.44}, "sites": [["Ag", "4a", 0.0014, 0.2129, -0.0016], ["Ag", "4a", 0.0739, 0.2582, 0.4135], ["La", "4a", 0.1174, 0.2975, 0.1169], ["La", "4a", 0.4096, 0.1922, 0.1184], ["I", "4a", 0.0298, 0.2377, 0.6604], ["I", "4a", 0.1366, 0.1952, 0.8257], ["I", "4a", 0.1946, 0.2395, 0.5203], ["I", "4a", 0.2334, 0.3074, 0.2518], ["I", "4a", 0.2925, 0.1821, 0.9867], ["I", "4a", 0.3318, 0.2596, 0.7221], ["I", "4a", 0.3918, 0.2962, 0.4084], ["I", "4a", 0.4733, 0.2028, 0.8221], ["O", "4a", 0.0097, 0.0476, 0.3135], ["O", "4a", 0.0131, 0.493, 0.8675], ["O", "4a", 0.052, 0.4592, 0.5707], ["O", "4a", 0.0582, 0.0159, 0.1079], ["O", "4a", 0.1004, 0.3801, 0.7473], ["O", "4a", 0.1034, 0.1705, 0.9389], ["O", "4a", 0.1189, 0.098, 0.2825], ["O", "4a", 0.1492, 0.4297, 0.4855], ["O", "4a", 0.1676, 0.0564, 0.6157], ["O", "4a", 0.1872, 0.4421, 0.1886], ["O", "4a", 0.1916, 0.0362, 0.4104], ["O", "4a", 0.234, 0.4883, 0.3675], ["O", "4a", 0.2561, 0.0174, 0.0684], ["O", "4a", 0.2731, 0.4581, 0.1748], ["O", "4a", 0.2903, 0.0049, 0.8699], ["O", "4a", 0.3357, 0.4451, 0.8375], ["O", "4a", 0.3409, 0.0569, 0.0426], ["O", "4a", 0.3608, 0.4433, 0.6311], ["O", "4a", 0.3751, 0.0528, 0.7544], ["O", "4a", 0.4109, 0.4305, 0.9652], ["O", "4a", 0.4236, 0.3356, 0.293], ["O", "4a", 0.4284, 0.0956, 0.4769], ["O", "4a", 0.4696, 0.1035, 0.6872], ["O", "4a", 0.4824, 0.3402, 0.0849]], "relaxed_in": "r²SCAN+rVV10", "starting_structure": "a calculated one from the Materials Project"}, "values": {"sites": {"Ag1": {"Vzz_1e21_V_per_m2": -7.71, "asymmetry": 0.41}, "Ag2": {"Vzz_1e21_V_per_m2": 7.54, "asymmetry": 0.81}, "La1": {"Vzz_1e21_V_per_m2": -9.05, "asymmetry": 0.92, "isotope": "139La", "quadrupole_coupling_size_MHz": 45.1, "highest_NQR_line_MHz": 8.78}, "La2": {"Vzz_1e21_V_per_m2": -12.4, "asymmetry": 0.72, "isotope": "139La", "quadrupole_coupling_size_MHz": 61.9, "highest_NQR_line_MHz": 12.5}, "I1": {"Vzz_1e21_V_per_m2": -51.0, "asymmetry": 0.06, "Vzz_axis": "at 54° to its shortest bond (to O)", "isotope": "127I", "quadrupole_coupling_size_MHz": 849, "highest_NQR_line_MHz": 254}, "I2": {"Vzz_1e21_V_per_m2": -51.9, "asymmetry": 0.24, "Vzz_axis": "at 52° to its shortest bond (to O)", "isotope": "127I", "quadrupole_coupling_size_MHz": 863, "highest_NQR_line_MHz": 256}, "I3": {"Vzz_1e21_V_per_m2": -57.2, "asymmetry": 0.03, "Vzz_axis": "at 57° to its shortest bond (to O)", "isotope": "127I", "quadrupole_coupling_size_MHz": 951, "highest_NQR_line_MHz": 285}, "I4": {"Vzz_1e21_V_per_m2": -53.8, "asymmetry": 0.08, "Vzz_axis": "along b", "isotope": "127I", "quadrupole_coupling_size_MHz": 895, "highest_NQR_line_MHz": 268}, "I5": {"Vzz_1e21_V_per_m2": -53.7, "asymmetry": 0.06, "Vzz_axis": "along b", "isotope": "127I", "quadrupole_coupling_size_MHz": 894, "highest_NQR_line_MHz": 268}, "I6": {"Vzz_1e21_V_per_m2": -57.2, "asymmetry": 0.05, "Vzz_axis": "at 57° to its shortest bond (to O)", "isotope": "127I", "quadrupole_coupling_size_MHz": 952, "highest_NQR_line_MHz": 285}, "I7": {"Vzz_1e21_V_per_m2": -53.7, "asymmetry": 0.08, "Vzz_axis": "at 54° to its shortest bond (to O)", "isotope": "127I", "quadrupole_coupling_size_MHz": 893, "highest_NQR_line_MHz": 268}, "I8": {"Vzz_1e21_V_per_m2": -51.0, "asymmetry": 0.07, "Vzz_axis": "at 57° to its shortest bond (to O)", "isotope": "127I", "quadrupole_coupling_size_MHz": 848, "highest_NQR_line_MHz": 254}, "O1": {"Vzz_1e21_V_per_m2": 14.0, "asymmetry": 0.34, "isotope": "17O", "quadrupole_coupling_size_MHz": 8.69, "highest_NQR_line_MHz": 2.55}, "O2": {"Vzz_1e21_V_per_m2": 13.9, "asymmetry": 0.15, "isotope": "17O", "quadrupole_coupling_size_MHz": 8.59, "highest_NQR_line_MHz": 2.57}, "O3": {"Vzz_1e21_V_per_m2": 13.2, "asymmetry": 0.15, "isotope": "17O", "quadrupole_coupling_size_MHz": 8.2, "highest_NQR_line_MHz": 2.45}, "O4": {"Vzz_1e21_V_per_m2": 14.2, "asymmetry": 0.1, "isotope": "17O", "quadrupole_coupling_size_MHz": 8.8, "highest_NQR_line_MHz": 2.63}, "O5": {"Vzz_1e21_V_per_m2": 12.3, "asymmetry": 0.15, "isotope": "17O", "quadrupole_coupling_size_MHz": 7.59, "highest_NQR_line_MHz": 2.27}, "O6": {"Vzz_1e21_V_per_m2": 15.0, "asymmetry": 0.03, "isotope": "17O", "quadrupole_coupling_size_MHz": 9.27, "highest_NQR_line_MHz": 2.78}, "O7": {"Vzz_1e21_V_per_m2": 15.2, "asymmetry": 0.22, "isotope": "17O", "quadrupole_coupling_size_MHz": 9.43, "highest_NQR_line_MHz": 2.8}, "O8": {"Vzz_1e21_V_per_m2": 12.9, "asymmetry": 0.03, "isotope": "17O", "quadrupole_coupling_size_MHz": 7.97, "highest_NQR_line_MHz": 2.39}, "O9": {"Vzz_1e21_V_per_m2": 14.4, "asymmetry": 0.11, "isotope": "17O", "quadrupole_coupling_size_MHz": 8.9, "highest_NQR_line_MHz": 2.66}, "O10": {"Vzz_1e21_V_per_m2": 13.6, "asymmetry": 0.13, "isotope": "17O", "quadrupole_coupling_size_MHz": 8.4, "highest_NQR_line_MHz": 2.51}, "O11": {"Vzz_1e21_V_per_m2": 15.3, "asymmetry": 0.21, "isotope": "17O", "quadrupole_coupling_size_MHz": 9.45, "highest_NQR_line_MHz": 2.81}, "O12": {"Vzz_1e21_V_per_m2": 14.9, "asymmetry": 0.1, "isotope": "17O", "quadrupole_coupling_size_MHz": 9.22, "highest_NQR_line_MHz": 2.76}, "O13": {"Vzz_1e21_V_per_m2": 14.3, "asymmetry": 0.18, "isotope": "17O", "quadrupole_coupling_size_MHz": 8.87, "highest_NQR_line_MHz": 2.64}, "O14": {"Vzz_1e21_V_per_m2": 14.6, "asymmetry": 0.17, "isotope": "17O", "quadrupole_coupling_size_MHz": 9.02, "highest_NQR_line_MHz": 2.69}, "O15": {"Vzz_1e21_V_per_m2": 15.0, "asymmetry": 0.09, "isotope": "17O", "quadrupole_coupling_size_MHz": 9.3, "highest_NQR_line_MHz": 2.78}, "O16": {"Vzz_1e21_V_per_m2": 15.1, "asymmetry": 0.28, "isotope": "17O", "quadrupole_coupling_size_MHz": 9.33, "highest_NQR_line_MHz": 2.76}, "O17": {"Vzz_1e21_V_per_m2": 13.8, "asymmetry": 0.08, "isotope": "17O", "quadrupole_coupling_size_MHz": 8.56, "highest_NQR_line_MHz": 2.56}, "O18": {"Vzz_1e21_V_per_m2": 14.5, "asymmetry": 0.11, "isotope": "17O", "quadrupole_coupling_size_MHz": 8.98, "highest_NQR_line_MHz": 2.69}, "O19": {"Vzz_1e21_V_per_m2": 12.9, "asymmetry": 0.12, "isotope": "17O", "quadrupole_coupling_size_MHz": 7.97, "highest_NQR_line_MHz": 2.38}, "O20": {"Vzz_1e21_V_per_m2": 14.6, "asymmetry": 0.06, "isotope": "17O", "quadrupole_coupling_size_MHz": 9.03, "highest_NQR_line_MHz": 2.71}, "O21": {"Vzz_1e21_V_per_m2": 15.0, "asymmetry": 0.05, "isotope": "17O", "quadrupole_coupling_size_MHz": 9.26, "highest_NQR_line_MHz": 2.78}, "O22": {"Vzz_1e21_V_per_m2": 12.2, "asymmetry": 0.13, "isotope": "17O", "quadrupole_coupling_size_MHz": 7.56, "highest_NQR_line_MHz": 2.26}, "O23": {"Vzz_1e21_V_per_m2": 13.4, "asymmetry": 0.1, "isotope": "17O", "quadrupole_coupling_size_MHz": 8.28, "highest_NQR_line_MHz": 2.48}, "O24": {"Vzz_1e21_V_per_m2": 13.5, "asymmetry": 0.1, "isotope": "17O", "quadrupole_coupling_size_MHz": 8.36, "highest_NQR_line_MHz": 2.5}}}, "ground_state": {"method": "r²SCAN+rVV10", "program": "dft", "energy_above_hull_meV_per_atom": 7, "magnetic_order": "none"}, "notes_on_the_results": {"notes": ["By Löwdin's projections, I3's p orbital along the axis of Vzz holds 1.17 electrons, and the two across it 0.83 each on average; I4's p orbital along the axis of Vzz holds 1.17 electrons, and the two across it 0.84 each on average; I6's p orbital along the axis of Vzz holds 1.17 electrons, and the two across it 0.83 each on average. These counts move charge from anions to cations, so they compare only between sites with like neighbours, and to about 0.03 electron. In our tests such counts followed large changes of a gradient, but not always those of about 10%.", "Where the asymmetry is near 1, Vzz's sign and axis say little.", "The remaining notes are on the crystal's structure and ground state.", "The ground state's band edges weren't searched for again with spin–orbit coupling, so its gap with that may be too wide."]}, "run_times": {"this_property": ["r²SCAN+rVV10 single point with electric field gradients (72 atoms, 40 k-points): 3.9 min on 16 vCPUs (Intel Xeon).", "r²SCAN+rVV10 single point (72 atoms, 40 k-points): 6.0 min on 16 vCPUs (Intel Xeon).", "Together these used 2.7 vCPU-hours."]}}